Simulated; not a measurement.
{"material": "amorphous Ga₃₀Si₁₁Te₅₉", "nominal_atomic_percent": {"Ga": 30.0, "Si": 11.0, "Te": 59.0}, "how_its_cells_were_made": "A learned potential (a NEP) cooled 6 melts of about 100 atoms (starting temperature 1200 K) at 0.7 K/ps, under 0.3 GPa, and another, PET-MAD, annealed them. VASP, in r²SCAN+rVV10 without spin, then relaxed each glass's atoms and volume at 0 K. The melts were cooled under a load, which was chosen to bring six trial glasses near their measured densities. So fast a quench leaves more disorder than a real glass has, and the composition may really crystallise or unmix.", "cell": "Number 1 of 6. One cell's values scatter about the glass's.", "atoms_in_the_cell": {"Ga": 30, "Si": 11, "Te": 59}, "structure": {"method": "A learned potential's quench, last relaxed in r²SCAN+rVV10 by our DFT code.", "cubic_cell_side_angstrom": 14.936, "positions_angstrom": {"Ga": [[2.96, 2.24, 9.35], [14.84, 5.02, 9.56], [10.39, 1.32, 6.64], [0.18, 10.28, 2.41], [3.95, 10.18, 5.87], [9.24, 6.86, 7.39], [0.22, 3.53, 2.15], [13.84, 14.34, 7.58], [10.02, 8.08, 13.19], [12.29, 13.0, 0.76], [11.03, 12.78, 8.46], [1.09, 2.18, 13.16], [3.12, 10.23, 13.84], [9.2, 5.48, 0.24], [6.94, 7.23, 4.76], [9.11, 12.77, 5.01], [6.83, 3.79, 2.53], [10.18, 0.49, 13.86], [0.17, 14.25, 1.96], [0.79, 7.74, 6.75], [0.41, 7.16, 2.83], [12.8, 6.65, 0.66], [4.09, 5.47, 10.56], [2.62, 12.95, 7.6], [3.14, 2.31, 1.94], [3.76, 8.96, 9.24], [13.97, 11.34, 9.0], [1.93, 0.97, 5.16], [9.31, 0.54, 2.99], [9.31, 9.96, 6.77]], "Si": [[4.22, 1.66, 11.32], [9.02, 2.92, 2.93], [7.16, 14.74, 12.7], [1.69, 8.74, 10.45], [11.9, 5.75, 12.04], [7.79, 3.8, 6.33], [10.31, 14.34, 1.06], [14.04, 1.16, 14.11], [9.4, 11.55, 13.7], [9.55, 4.12, 4.85], [3.89, 8.7, 1.93]], "Te": [[8.63, 12.36, 1.05], [5.85, 13.31, 14.43], [13.54, 1.46, 1.74], [14.62, 13.59, 14.35], [13.34, 4.79, 13.86], [8.05, 9.69, 12.78], [14.48, 8.86, 4.65], [10.81, 8.6, 8.4], [11.93, 11.61, 10.58], [11.61, 0.41, 8.81], [14.8, 8.42, 0.52], [1.05, 10.39, 12.22], [12.19, 1.41, 12.5], [9.93, 10.42, 4.29], [12.88, 11.99, 6.69], [8.57, 12.41, 7.64], [2.93, 6.72, 3.13], [12.22, 4.88, 9.74], [3.41, 7.78, 6.83], [6.03, 0.06, 10.5], [13.59, 12.34, 3.02], [6.77, 5.87, 1.0], [11.73, 10.89, 14.29], [1.98, 11.81, 5.35], [11.09, 14.55, 4.75], [7.08, 8.45, 7.09], [9.34, 5.58, 12.47], [10.43, 7.74, 0.9], [13.46, 5.36, 2.96], [1.51, 6.32, 11.3], [2.88, 0.31, 12.99], [7.71, 1.33, 6.68], [14.57, 8.78, 8.95], [5.56, 1.75, 1.61], [2.58, 14.7, 2.77], [9.58, 6.64, 4.58], [4.51, 11.96, 12.46], [5.73, 9.45, 3.61], [2.08, 3.44, 4.11], [7.21, 13.96, 3.64], [4.9, 3.82, 12.43], [9.31, 13.51, 12.02], [12.36, 8.21, 12.1], [0.7, 13.38, 9.38], [8.25, 4.78, 8.55], [11.61, 3.57, 6.1], [0.51, 2.52, 10.45], [4.68, 11.33, 8.27], [2.67, 10.95, 1.57], [0.09, 5.26, 6.95], [5.47, 7.67, 10.72], [5.81, 4.77, 4.92], [3.59, 0.5, 7.22], [3.94, 4.34, 8.25], [4.46, 8.12, 14.48], [10.6, 3.48, 1.07], [14.42, 1.17, 5.82], [8.02, 1.92, 13.68], [1.91, 3.92, 0.14]]}}, "density": {"method": "The volume that VASP's r²SCAN+rVV10 gave after the learned potential's quench.", "known_error": "It was about 4% under the measured density in 32 chalcogenide glasses and films.", "g_per_cm3": 4.95}, "thermal_conductivity": {"method": "Calculated by the harmonic theory of Allen and Feldman, in r²SCAN+rVV10 without spin, by our plane-wave PAW DFT code. That relaxed the cell's atoms again at its volume, to 0.003 eV/Å, and found its force constants by perturbation theory, at 420 eV and Γ. They were interpolated to 4×4×4 wavevectors. The long-ranged forces of the Born charges are left out in this cell, where the filled and empty levels at that k-point, which may be a defect's, lie within 0.5 eV, and the levels there are smeared by 0.05 eV. A mode's diffusivity sums its couplings to the others by the heat flux, and we gave that sum's delta function a Gaussian's standard deviation of 0.37 meV, which is four spacings of the lower half of the modes. The modes have Bose–Einstein statistics, and the structure is frozen at every temperature. Anharmonicity, the long free paths of sound waves, any electrons' heat and a film's interfaces are left out.", "known_error": "It usually reads low, and it failed its check on changes. For about 35 chalcogenide glasses and films at room temperature, it gave a median of about 0.75 of the measured value, and 0.6 to 1.15 for eight in ten. Most bulk selenides read about 0.7, as did Ge₂Sb₂Te₅, the best-measured film, while one laboratory's films and two Te-rich glasses mostly read high. It followed the changes among bulk Ge–Ga–Se glasses, but among like tellurides it did worse than assuming none. Other temperatures are unchecked, and many such glasses soften or crystallise below 600 K.", "at_300_k_w_per_m_k": 0.131, "along_x_y_and_z_at_300_k_w_per_m_k": [0.11, 0.169, 0.113], "by_temperature_w_per_m_k": {"100 K": 0.121, "150 K": 0.127, "200 K": 0.129, "250 K": 0.13, "300 K": 0.131, "400 K": 0.131, "500 K": 0.132, "600 K": 0.132}}, "run_times": ["r²SCAN+rVV10 relaxation, perturbation theory and Allen–Feldman sums in our DFT code (100 atoms): 3,452 s on 16 vCPUs (AMD EPYC)."]}